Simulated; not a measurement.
{"formula": "C24H12B2N4S4", "space_group": "P-1", "property": "band gap", "method": {"name": "HSE06, without phonons or spin–orbit coupling, but for the values that name the coupling", "program": "dft", "known_error": ""}, "notes": ["HSE06's band edges were sought on its k-mesh, at points where the ground state's bands lie at or near their edges, and where its own levels pointed to a narrower gap. So a place that symmetry doesn't fix is usually taken from those bands, and is only rough.", "Coordinates of k are in the reciprocal axes of the conventional cell."], "structure": {"cell": {"a": 7.808, "b": 8.354, "c": 9.508, "alpha": 70.18, "beta": 72.29, "gamma": 87.41}, "sites": [["C", "2i", 0.021, 0.3597, 0.1622], ["C", "2i", 0.0531, 0.5481, 0.609], ["C", "2i", 0.1052, 0.5937, 0.7185], ["C", "2i", 0.109, 0.9106, 0.2242], ["C", "2i", 0.1322, 0.4505, 0.3865], ["C", "2i", 0.1316, 0.8353, 0.1111], ["C", "2i", 0.1832, 0.4977, 0.4913], ["C", "2i", 0.2519, 0.9202, 0.2811], ["C", "2i", 0.2858, 0.5926, 0.7198], ["C", "2i", 0.2966, 0.7714, 0.0529], ["C", "2i", 0.4173, 0.8548, 0.2231], ["C", "2i", 0.4402, 0.7816, 0.1073], ["H", "2i", -0.0179, 0.962, 0.2683], ["H", "2i", 0.0205, 0.8269, 0.0673], ["H", "2i", 0.2321, 0.4122, 0.2987], ["H", "2i", 0.3235, 0.4964, 0.4868], ["H", "2i", 0.3142, 0.7139, 0.9633], ["H", "2i", 0.4315, 0.2663, 0.9387], ["B", "2i", 0.4619, 0.9739, 0.4372], ["N", "2i", 0.1237, 0.3228, 0.0629], ["N", "2i", 0.4335, 0.5941, 0.7214], ["S", "2i", 0.2391, 0.0131, 0.4229], ["S", "2i", 0.4133, 0.1301, 0.6956]], "relaxed_in": "r²SCAN+rVV10", "starting_structure": "a measured one from the Crystallography Open Database"}, "values": {"band_gap_eV": 1.21, "gap_type": "indirect, but nearly direct", "valence_top_at": "zone-boundary point k = (0, 0.5, 0.5)", "conduction_bottom_at": "near k = (0.28, 0.25, 0.51)", "least_direct_gap_eV": 1.22, "least_direct_gap_at": "zone-boundary point k = (0, 0.5, 0.5)", "band_gap_with_spin_orbit_eV": 1.21}, "ground_state": {"method": "r²SCAN+rVV10", "program": "dft", "energy_above_hull_meV_per_atom": 362, "band_gap_eV": 0.72, "magnetic_order": "none"}, "notes_on_the_results": {"notes": ["Spin–orbit coupling doesn't change the gap in r²SCAN on this structure, and so is taken not to change HSE06's."]}, "run_times": {"this_property": ["HSE06 single point with band energies (46 atoms, 3×3×3 k-mesh, bands at 9 k-points): 28 s on 32 vCPUs (AMD EPYC).", "r²SCAN single point, 2 runs (46 atoms): 7 s (18 k-points) and 15 s (80 k-points) on 16 vCPUs (AMD EPYC).", "r²SCAN single point with band energies, 3 runs (46 atoms, 45 k-points): from 16 s (bands at 30 k-points) to 30 s (bands at 180 k-points) on 16 vCPUs (AMD EPYC), summing to 66 s.", "r²SCAN+SOC single point with band energies (46 atoms, 36 k-points, with a search for the band edges over many further k-points): 33 s on 16 vCPUs (AMD EPYC).", "Together these used 47 vCPU-minutes.", "Of these, the runs added for a study of the band edges with spin–orbit coupling (methods run: r²SCAN, r²SCAN+SOC) used 32 vCPU-minutes.", "A calculation may also rest on runs that weren't added for it."]}}